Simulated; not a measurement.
{"formula": "BaPdAuBi2", "space_group": "P2_1/m", "property": "plasma frequency and Fermi velocity", "method": {"name": "r²SCAN+rVV10", "program": "The DFT code and BoltzTraP2 26.3.1", "known_error": "In our tests on 28 metals, its plasma frequencies missed the measured ones by 13% in the median and were mostly too high, most of all in the magnets Fe and FeSn, at 1.7 and 2.6 times the measured."}, "notes": ["BoltzTraP2 interpolated the bands from 11896 irreducible k-points. The sums over the Fermi surface are at 300 K, without spin–orbit coupling. The plasma frequency is Drude's, unscreened. All electrons are taken to have one mean free path λ, which isn't calculated. Correlations that make electrons heavier are left out."], "structure": {"cell": {"a": 4.949, "b": 4.832, "c": 11.431, "beta": 91.31}, "sites": [["Ba", "2e", 0.2332, 0.25, 0.2371], ["Pd", "2e", 0.8166, 0.25, 0.0025], ["Au", "2e", 0.2538, 0.25, 0.6458], ["Bi", "2e", 0.2989, 0.25, 0.8901], ["Bi", "2e", 0.7487, 0.25, 0.5019]], "relaxed_in": "r²SCAN+rVV10", "starting_structure": "a calculated one, made by putting other elements into a structure from the Materials Project or the Crystallography Open Database and relaxing it with the learned potential PET-OMat"}, "values": {"plasma_frequency_eV": 3.62, "rms_fermi_velocity_1e5_m_per_s": 5.73, "resistivity_times_mean_free_path_1e-16_ohm_m2": 23.3, "lowest_plasma_frequency_eV": 2.65, "highest_plasma_frequency_eV": 4.18, "resistivity_times_mean_free_path_along_best_axis_1e-16_ohm_m2": 17.5, "resistivity_times_mean_free_path_along_worst_axis_1e-16_ohm_m2": 41.3}, "ground_state": {"method": "r²SCAN+rVV10", "program": "dft", "energy_above_hull_meV_per_atom": 39, "magnetic_order": "none"}, "notes_on_the_results": {"notes": ["The plasma frequency is 4.18 eV along b, 3.84 at 3° from the normal to the bc plane and 2.65 at 3° from c, with a root mean square of 3.62. On their own k-mesh, these sums have 0.42 states per eV and atom at the Fermi level.", "The resistivity times λ is 17.5 × 10⁻¹⁶ Ω m² along b, 21.1 at 4° from the normal to the bc plane and 41.3 at 4° from c, with a harmonic mean of 23.3."]}, "run_times": {"this_property": ["r²SCAN+rVV10 single point with band energies, 24 runs (10 atoms, 168 k-points): from 14 s (bands at 88 k-points) to 58 s (bands at 320 k-points) on 16 vCPUs, summing to 15 min.", "BoltzTraP2, band interpolation and Boltzmann transport, 4 runs (10 atoms, 6 bands): from 4 s (88 irreducible k-points) to 12 s (1,530 irreducible k-points) on 4 vCPUs (AMD EPYC), summing to 27 s.", "BoltzTraP2, band interpolation and Boltzmann transport, 2 runs (10 atoms, 6 bands): 50 s (4,388 irreducible k-points) and 6.5 min (11,896 irreducible k-points) on 32 vCPUs.", "Together these used 7.9 vCPU-hours."]}}